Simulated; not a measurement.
{"formula": "Ca5Ni3", "space_group": "I4/mcm", "property": "Bader charges", "method": {"name": "r²SCAN, with Bader's analysis of the density", "program": "our DFT code", "known_error": "In our tests on over 100 crystals, our DFT code's and VASP's mean charges of an element differed by 0.01 e in the median, and by about 0.3 e at most, in perchlorates, where our DFT code's match a calculation with all the electrons."}, "notes": ["Sites are numbered by element in the order of the structure's list, and are given only where an element's atoms differ by 0.05 e or more.", "A Bader charge is not an oxidation state: in a salt it's usually smaller, and in an alloy it also counts how the atoms share the space.", "Our own script averages the atoms' charges, and gives any maximum of the density on a bond between two like atoms of a non-metal or metalloid to those atoms.", "Electrons between the atoms, as in an electride, count as an atom's unless the density has a maximum there."], "structure": {"cell": {"a": 7.405, "c": 14.381}, "sites": [["Ca", "4c", 0, 0, 0], ["Ca", "16l", 0.1749, 0.6749, 0.1418], ["Ni", "4a", 0, 0, 0.25], ["Ni", "8h", 0.3916, 0.8916, 0]], "relaxed_in": "r²SCAN", "starting_structure": "a calculated one, made by putting other elements into a structure from the Materials Project or the Crystallography Open Database and relaxing it with the learned potential PET-OMat"}, "values": {"mean_charges_e": {"Ca": 1.18, "Ni": -1.97}, "charges_of_unlike_sites_e": {"Ni1": -2.44, "Ni2": -1.74}, "mean_basin_volumes_Å3": {"Ca": 17.0, "Ni": 37.5}}, "ground_state": {"method": "r²SCAN", "program": "our DFT code", "energy_above_hull_meV_per_atom": 93, "magnetic_order": "none"}, "run_times": {"this_property": ["Our DFT code, r²SCAN single point with Bader charges (16 atoms, 245 k-points): 50 s on 4 vCPUs (AMD EPYC)."]}}